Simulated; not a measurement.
{"formula": "Hf2ZrPd4Sb4", "space_group": "I-42m", "property": "band gap under pressure", "method": {"name": "r²SCAN, from cells of slightly less and more volume with the shape and atoms relaxed, at 0 K", "program": "dft", "known_error": "In our tests of r²SCAN on nine mostly stiff crystals without moments, the gap's dE/d ln V was on average 1.0 eV from the measured one and its dE/dP 7 meV per GPa, though a soft crystal's error per GPa can be many times that."}, "notes": ["The slopes leave out spin–orbit coupling, which can change them."], "caution": "Some of these results are doubtful; see the notes after them.", "structure": {"cell": {"a": 6.336, "c": 12.452}, "sites": [["Hf", "4d", 0, 0.5, 0.25], ["Zr", "2a", 0, 0, 0], ["Pd", "8i", 0.2407, 0.2407, 0.13], ["Sb", "4c", 0, 0.5, 0], ["Sb", "4e", 0, 0, 0.2606]], "relaxed_in": "r²SCAN", "starting_structure": "a calculated one from the Open Quantum Materials Database"}, "values": {"gap_slope_with_pressure_meV_per_GPa": 10.5, "gap_slope_with_log_volume_eV": -1.2, "least_direct_gap_slope_with_log_volume_eV": -0.63, "hydrostatic_bulk_modulus_GPa": 114}, "ground_state": {"method": "r²SCAN", "program": "dft", "energy_above_hull_meV_per_atom": 0, "band_gap_eV": 0.82, "band_gap_with_spin_orbit_eV": 0.81, "magnetic_order": "none"}, "notes_on_the_results": {"notes": ["With 2% less and more volume (steps of 0.02 in ln V), and the shape and atoms relaxed, the pressure changes by +2.39 and −2.17 GPa, which is a bulk modulus of 114 GPa. Each 1% of volume changes a by 0.33% and c by 0.34%.", "The r²SCAN gap changes by +23 meV when squeezed and by −25 meV when stretched, so dE/d ln V is −1.20 eV and dE/dP is 10.5 meV per GPa.", "The least direct gap changes by +12 meV when squeezed and by −13 meV when stretched, so its dE/d ln V is −0.63 eV and its dE/dP is 5.6 meV per GPa.", "A slope of under 1 eV in the volume is within the method's error, so even its sign is unsure.", "The remaining notes are on the crystal's structure and ground state.", "Without spin–orbit coupling, a narrow gap in r²SCAN of a compound of Sb, Te, Hg or Tl can be too wide as well as too narrow."]}, "run_times": {"this_property": ["r²SCAN relaxation in a fixed cell, 5 runs (11 atoms, 147 k-points): from 15 s (2 steps) to 24 s (4 steps) on 16 vCPUs (AMD EPYC), summing to 92 s.", "r²SCAN single point with band energies, 3 runs (11 atoms, 5×5×5 k-mesh, bands at 32 k-points): 44 to 46 s each on 4 vCPUs (AMD EPYC), summing to 2.3 min.", "Together these used 34 vCPU-minutes."]}}